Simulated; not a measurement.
{"formula": "CeIrGeH", "space_group": "P-6m2", "property": "orbital make-up of the electronic states", "method": {"name": "r²SCAN, with Löwdin's projections of the states", "program": "our DFT code", "known_error": "In our tests on 61 crystals, our DFT code and VASP agreed within 0.05 eV on a centre and 1 point on a share nine times in ten, but another choice of orbitals often changes a share by 10 to 60% of itself, and typically moves a centre by 0.1 eV, or by 0.3 for an early metal's d and 0.7 for a metal's p."}, "notes": ["Our DFT code projects the states on free atoms' orbitals, made orthogonal by Löwdin's method, and our own script averages over energy, so counts and shares are approximate.", "A shell's centre is the mean energy of the middle 80% of its filled states, over all its element's atoms, and its marks are the means around their 10% and 90% points. Its count includes its share of the bonds, so a formally empty shell has one too.", "Energies are from the Fermi level, and states are counted down to −12 eV, or −17 for Ce 5d, Ge 4s and Ge 4p. A shell may have gaps between its marks, so its centre is a mean and needn't be a level. Weight in a distant band can pull a mark far out, and the centre too.", "Densities of states are of both spins, and are converged to about 5%, except beside narrow peaks and in dips. Those at the Fermi level are averaged over about 0.1 eV, so beside a steep edge they take in its tail.", "The rest of the states lies in shells that aren't named, such as most elements' outer s, or in no orbital, as between the atoms. Most metals' empty p shells aren't projected on, so their neighbours' counts and shares take in part of that weight.", "The d shell of Ce is wide enough to take in part of the neighbours' states, so its weight in the filled states and at the Fermi level can be too high.", "These states are calculated without spin–orbit coupling, which would split Ce 4f and Ir 5d.", "The remaining notes are on the crystal's structure and ground state.", "r²SCAN leaves the 4f electron of trivalent Ce at the Fermi level, which can make an insulator a metal. A partly filled 4f shell has several states in r²SCAN, and a calculation can end in one that is up to 0.1 eV per atom above the lowest."], "values": {"filled_shells": {"Ce 5d": {"electrons_per_atom": 2.3, "centre_eV": -3.19, "lower_mark_eV": -8.2, "upper_mark_eV": -0.4}, "Ce 4f": {"electrons_per_atom": 1.1, "centre_eV": -0.79, "lower_mark_eV": -3.0, "upper_mark_eV": -0.1}, "Ir 5d": {"electrons_per_atom": 8.0, "centre_eV": -2.93, "lower_mark_eV": -5.4, "upper_mark_eV": -1.1}, "Ge 4s": {"electrons_per_atom": 1.4, "centre_eV": -8.78, "lower_mark_eV": -9.6, "upper_mark_eV": -4.1}, "Ge 4p": {"electrons_per_atom": 2.7, "centre_eV": -2.82, "lower_mark_eV": -4.9, "upper_mark_eV": -0.5}, "H 1s": {"electrons_per_atom": 1.0, "centre_eV": -6.59, "lower_mark_eV": -8.1, "upper_mark_eV": -3.7}}, "states_at_the_fermi_level_per_eV_per_atom": 0.72, "mean_states_per_eV_per_atom_in_ranges_from_the_fermi_level": {"−1.5 to 0 eV": 0.66, "−0.3 to 0 eV": 0.74, "0 to 0.3 eV": 0.79, "0 to 1.5 eV": 2.45}, "shares_at_the_fermi_level_percent": {"Ce 4f": 51, "Ge 4p": 16, "Ce 5d": 16, "Ir 5d": 13, "H 1s": 2, "Ge 4s": 1, "the rest": 3}, "states_at_the_fermi_level_per_eV_per_atom_of_its_element": {"Ce 5d": 0.45, "Ce 4f": 1.47, "Ir 5d": 0.36, "Ge 4s": 0.015, "Ge 4p": 0.46, "H 1s": 0.046}}, "structure": {"cell": {"a": 4.421, "c": 3.695}, "sites": [["Ce", "1a", 0, 0, 0], ["Ir", "1d", "1/3", "2/3", 0.5], ["Ge", "1f", "2/3", "1/3", 0.5], ["H", "1c", "1/3", "2/3", 0]], "relaxed_in": "r²SCAN", "starting_structure": "a calculated one from the Alexandria database"}, "ground_state": {"method": "r²SCAN", "program": "our DFT code", "energy_above_hull_meV_per_atom": 16, "magnetic_order": "none"}, "notes_on_the_results": {"notes": ["Within 1.5 eV of the Fermi level the density of states, per eV and atom and averaged over about 0.1 eV, is highest (7.66) at +0.65 eV. It stays above half of that from +0.53 to +0.88 eV. Within 1.5 eV of the Fermi level it is lowest (0.39) at the upper end of that range."]}, "run_times": {"this_property": ["Our DFT code, r²SCAN single point with density of states (4 atoms, 810 k-points, 5,202-point k-mesh for the density of states): 55 s on 4 vCPUs (Intel Xeon)."]}}